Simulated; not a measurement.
{"formula": "MnAu6Ga2", "space_group": "C2/c", "property": "Bader charges", "method": {"name": "r²SCAN, with Bader's analysis of the density", "program": "our DFT code", "known_error": "In our tests on over 100 crystals, our DFT code's and VASP's mean charges of an element differed by 0.01 e in the median, and by about 0.3 e at most, in perchlorates, where our DFT code's match a calculation with all the electrons."}, "notes": ["Sites are numbered by element in the order of the structure's list, and are given only where an element's atoms differ by 0.05 e or more.", "A Bader charge is not an oxidation state: in a salt it's usually smaller, and in an alloy it also counts how the atoms share the space.", "Our own script averages the atoms' charges, and gives any maximum of the density on a bond between two like atoms of a non-metal or metalloid to those atoms.", "Electrons between the atoms, as in an electride, count as an atom's unless the density has a maximum there.", "The values leave out spin–orbit coupling.", "The remaining notes are on the crystal's structure and ground state.", "r²SCAN can give a metal moments that are too large, or that the real one lacks, and can choose the wrong order."], "caution": "The crystal's structure or ground state is in some doubt; see the notes after the results.", "values": {"mean_charges_e": {"Mn": 1.06, "Au": -0.42, "Ga": 0.74}, "charges_of_unlike_sites_e": {"Au1": -0.4, "Au2": -0.5, "Au3": -0.37}, "mean_basin_volumes_Å3": {"Mn": 11.4, "Au": 20.2, "Ga": 12.7}}, "structure": {"cell": {"a": 16.234, "b": 9.197, "c": 4.283, "beta": 98.76}, "sites": [["Mn", "4e", 0, 0.1365, 0.25], ["Au", "8f", 0.0645, 0.3888, 0.5379], ["Au", "8f", 0.1061, 0.1045, 0.8047], ["Au", "8f", 0.246, 0.1052, 0.3557], ["Ga", "8f", 0.1599, 0.3373, 0.1039]], "relaxed_in": "r²SCAN", "starting_structure": "a calculated one from the Alexandria database"}, "ground_state": {"method": "r²SCAN", "program": "our DFT code", "energy_above_hull_meV_per_atom": 68, "magnetic_order": "ferromagnetic", "kind_of_order_is_decided_in_this_method": false}, "notes_on_the_results": {"notes": ["The remaining notes are on the crystal's structure and ground state.", "The magnetic order is undecided, since the lowest states are too close to rank with confidence."]}, "run_times": {"this_property": ["Our DFT code, r²SCAN single point with Bader charges (18 atoms, 324 k-points, spin-polarised): 2.4 min on 16 vCPUs (Intel Xeon)."]}}